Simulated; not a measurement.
{"formula": "HgZn3O4", "space_group": "Pmn2_1", "property": "thermal expansion", "method": {"name": "the quasi-harmonic approximation to first order (Grüneisen's relation), by finite displacements in r²SCAN", "program": "The DFT code for the forces and stresses, with our own scripts for the phonons and their sums", "known_error": "In our test of r²SCAN on 31 insulators without moments, mostly simple and all bonded in three dimensions, the mean coefficient near 300 K was typically 9% from the measured one, and nine in ten were within 20%, while the seven whose axes were compared, all uniaxial, were typically 1 × 10⁻⁶/K off along an axis and 4 at worst, which a crystal that expands more may exceed."}, "notes": ["The phonons are frozen waves at one special wavevector, in a supercell of 64 atoms, with the crystal pulled and pushed by up to 0.8%.", "The modes and the stiffness are kept as at 0 K, so above 300 K a real crystal's coefficient usually rises further than these do.", "The full quasi-harmonic approximation, which lets the crystal soften as it swells and here, as a simplification, takes each frequency as a straight line in the strain, is no surer than the first order.", "The listed modes are at the volume of 0 K, and their Grüneisen parameters are for pressure from all sides. A single mode's is less sure than a group's, above all at a low frequency.", "Left out are defects, melting and other changes of phase, and any anharmonicity beyond the modes' shift with strain.", "A mean coefficient is over the directions, and at one temperature unless a range is named. The bulk moduli are Reuss's bound. Those at 0 and 300 K are the static lattice's at those temperatures' volumes, so they have only the softening that comes from swelling. The modes are grouped by frequency, and their Grüneisen parameters are weighted by heat capacity. Those, the thermal pressures and any compliances are at the volume of 0 K with zero-point motion, and the mean coefficient is the thermal pressure over three times the modulus there.", "Wavevectors q are in the reciprocal axes of the conventional cell.", "The values leave out spin–orbit coupling.", "The remaining notes are on the crystal's structure and ground state.", "The ground state's two gaps alone don't show whether spin–orbit coupling has inverted the bands.", "The gap of an oxide of Zn, Cd, In or tetravalent Sn in r²SCAN is often half the real one."], "caution": "Some of these results are doubtful; see the notes after them.", "structure": {"cell": {"a": 6.677, "b": 5.777, "c": 5.411}, "sites": [["Hg", "2a", 0, 0.1637, 0], ["Zn", "2a", 0, 0.8217, 0.4977], ["Zn", "4b", 0.2486, 0.336, 0.4956], ["O", "2a", 0, 0.157, 0.4234], ["O", "2a", 0, 0.7935, 0.861], ["O", "4b", 0.2266, 0.6501, 0.3578]], "relaxed_in": "r²SCAN", "starting_structure": "a calculated one from the Alexandria database"}, "values": {"mean_linear_expansion_at_300_K_1e-6_per_K": 3.5, "expansion_by_axis_at_300_K_1e-6_per_K": {"a": 4.0, "b": 3.0, "c": 3.6}, "thermal_pressure_by_axis_at_300_K_MPa_per_K": {"a": 1.4, "b": 1.3, "c": 1.4}, "compliances_at_0_K_per_TPa": {"S11": 11.8, "S22": 11.9, "S33": 8.51, "S12": -6.03, "S13": -3.07, "S23": -3.15}, "mean_linear_expansion_by_temperature_1e-6_per_K": {"100 K": null, "200 K": 1.8, "300 K": 3.5, "400 K": 4.3, "500 K": 4.8, "700 K": 5.2, "1000 K": 5.4, "1300 K": 5.5}, "mean_linear_expansion_from_300_to_1000_K_1e-6_per_K": 4.9, "fully_quasi_harmonic_expansion_at_300_K_1e-6_per_K": 3.6, "mean_gruneisen_parameter_at_300_K": 0.53, "mean_frequency_by_half_of_the_modes_cm-1": {"lower": 127, "upper": 440}, "gruneisen_parameter_by_half_of_the_modes": {"lower": -0.3, "upper": 1.7}, "part_of_mean_expansion_by_half_of_the_modes_1e-6_per_K": {"lower": -1.2, "upper": 4.8}, "thermal_pressure_at_300_K_MPa_per_K": 1.4, "zero_point_swelling_percent_of_volume": 0.66, "volume_at_300_K_Å3_per_atom": 13.14, "density_at_300_K_g_per_cm3": 7.28, "static_bulk_modulus_GPa": 134, "bulk_modulus_at_0_K_GPa": 131, "bulk_modulus_at_300_K_GPa": 130, "heat_capacity_at_constant_pressure_at_300_K_J_per_K_mol_atoms": 20.7, "specific_heat_at_300_K_J_per_g_K": 0.36, "calculated_wavevectors": [{"at": "q = (1/4, 1/4, 1/4)", "modes_as_cm-1_and_gruneisen_parameter": [[39, -2.4], [43, -1.3], [47, -1.7], [49, -1.1], [53, -1.0], [58, -0.9], [84, -1.3], [88, -1.1], [100, -0.9], [101, -0.9], [110, -0.7], [114, -0.5], [121, -0.5], [126, -0.4], [132, -0.4], [136, 0.4], [144, -0.3], [191, 1.08], [198, 1.0], [210, 1.08], [222, 1.15], [223, 1.22], [229, 1.28], [232, 1.26], [319, 1.72], [323, 1.68], [339, 1.54], [346, 1.45], [363, 1.52], [380, 1.57], [409, 2.11], [417, 2.11], [424, 1.72], [427, 1.86], [432, 1.89], [446, 1.92], [448, 1.94], [463, 1.77], [463, 1.81], [471, 1.72], [476, 1.77], [482, 1.67], [509, 1.5], [513, 1.49], [520, 1.47], [525, 1.43], [528, 1.4], [535, 1.41]]}]}, "ground_state": {"method": "r²SCAN", "program": "dft", "energy_above_hull_meV_per_atom": 54, "magnetic_order": "none"}, "notes_on_the_results": {"notes": ["As a check, a set that samples the zone more coarsely (4 special wavevectors, in supercells of up to 32 atoms) gives a mean coefficient of 4.0 × 10⁻⁶/K and a mean Grüneisen parameter of 0.60, both at 300 K. Along an axis the two sets' coefficients differ by up to 0.8 × 10⁻⁶/K. Both sets were chosen from the lattice alone, since none of the learned potentials could guide the choice.", "At 100 K these wavevectors give a mean coefficient of −1.0 × 10⁻⁶/K, which may be far off and isn't counted as a result, since they stand poorly for the lowest modes.", "In the coarser set of wavevectors, the Grüneisen parameters of the groups of modes differ by up to 0.14, and their mean frequencies by up to 1%.", "Modes with a negative Grüneisen parameter, which stiffen as the crystal swells, take 2.5 × 10⁻⁶/K from the mean coefficient, which is 42% of what the rest adds. In the coarser set that share is 34%. They lie at 72 cm⁻¹ on average, with 47% of their kinetic energy on Hg.", "In DFT the crystal has no imaginary mode at the wavevectors that were calculated for these numbers, at the volume that it has at rest. The electrons are smeared by 0.25 eV, which can hide an instability that comes from states near the Fermi level. The crystal is stable throughout the zone in the learned potentials PET-OMAD, PET-MAD and PET-OMat, on structures that the potentials relaxed and DFT didn't.", "A separate calculation of its harmonic spectrum, by frozen waves, found no imaginary mode at its own wavevectors."]}, "run_times": {"this_property": ["The learned potential PET-OMAD, relaxation, and quasi-harmonic phonons in supercells (16-atom unit cell): 3.4 min on 4 vCPUs (AMD EPYC).", "The learned potential PET-MAD, relaxation, and quasi-harmonic phonons in supercells (16-atom unit cell): 4.3 min on 4 vCPUs (AMD EPYC).", "The learned potential PET-OMat, relaxation, and quasi-harmonic phonons in supercells (16-atom unit cell): 3.4 min on 4 vCPUs (AMD EPYC).", "r²SCAN single point, 42 runs (16 atoms, 200 k-points): from 35 s to 96 s (both of those: 535 eV cutoff) on 4 vCPUs, summing to 45 min.", "r²SCAN single point, 588 runs: from 17 s (32 atoms, 72 k-points) to 3.2 min (64 atoms, 48 k-points) on 16 vCPUs, summing to 12 h.", "Together these used 191 vCPU-hours."]}}